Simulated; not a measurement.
{"formula": "C3H4N6O2", "space_group": "P2_1/c", "property": "band gap", "method": {"name": "HSE06, without phonons or spin–orbit coupling, but for the values that name the coupling", "program": "dft", "known_error": "In our tests on crystals of molecules or rare-gas atoms, HSE06's gap was 2 to 4.6 eV narrower than our G₀W₀'s and 3.8 narrower than one measured band gap, though 0.3 above one edge of absorption."}, "notes": ["HSE06's band edges were sought on its k-mesh, at points where the ground state's bands lie at or near their edges, and where its own levels pointed to a narrower gap. So a place that symmetry doesn't fix is usually taken from those bands, and is only rough.", "Coordinates of k are in the reciprocal axes of the conventional cell."], "structure": {"cell": {"a": 6.085, "b": 8.734, "c": 10.895, "beta": 98.51}, "sites": [["C", "4e", 0.0111, 0.1671, 0.4254], ["C", "4e", 0.3103, 0.6826, 0.5754], ["C", "4e", 0.3586, 0.687, 0.1728], ["H", "4e", 0.3182, 0.5697, 0.6177], ["H", "4e", 0.4193, 0.6881, 0.5048], ["H", "4e", 0.4193, 0.7299, 0.2652], ["H", "4e", 0.4757, 0.6036, 0.1453], ["O", "4e", 0.076, 0.575, 0.7857], ["O", "4e", 0.2606, 0.0514, 0.8169], ["N", "4e", 0.0818, 0.717, 0.5217], ["N", "4e", 0.0662, 0.1611, 0.0695], ["N", "4e", 0.1061, 0.013, 0.7376], ["N", "4e", 0.1393, 0.6126, 0.1705], ["N", "4e", 0.2154, 0.1441, 0.4809], ["N", "4e", 0.2428, 0.2555, 0.5704]], "relaxed_in": "r²SCAN+rVV10", "starting_structure": "a measured one from the Crystallography Open Database"}, "values": {"band_gap_eV": 4.59, "gap_type": "direct", "valence_top_at": "near k = (0, 0.39, 0)", "conduction_bottom_at": "near k = (0, 0.39, 0)", "least_direct_gap_eV": 4.59, "band_gap_with_spin_orbit_eV": 4.59}, "ground_state": {"method": "r²SCAN+rVV10", "program": "dft", "energy_above_hull_meV_per_atom": 554, "band_gap_eV": 3.6, "magnetic_order": "none"}, "notes_on_the_results": {"notes": ["Spin–orbit coupling doesn't change the gap in r²SCAN on this structure, and so is taken not to change HSE06's.", "The remaining notes are on the crystal's structure and ground state.", "Its volume ends 7% smaller and its cell's c ends 6% shorter than in the measured structure from which it began. The calculation leaves out thermal and zero-point expansion."]}, "run_times": {"this_property": ["HSE06 single point with band energies (60 atoms, 12 k-points, bands at 7 k-points): 47 s on 16 vCPUs (Intel Xeon).", "r²SCAN single point, 2 runs (60 atoms): 14 s (24 k-points) and 48 s (72 k-points) on 16 vCPUs (Intel Xeon).", "r²SCAN single point with band energies, 3 runs (60 atoms, 24 k-points): from 9 s (bands at 9 k-points) to 57 s (bands at 69 k-points) on 16 vCPUs, summing to 81 s.", "r²SCAN+SOC single point with band energies (60 atoms, 24 k-points, with a search for the band edges over many further k-points): 55 s on 16 vCPUs (Intel Xeon).", "Together these used 65 vCPU-minutes.", "Of these, the runs added for a study of the band edges with spin–orbit coupling (methods run: r²SCAN, r²SCAN+SOC) used 53 vCPU-minutes.", "A calculation may also rest on runs that weren't added for it."]}}